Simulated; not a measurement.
{"formula": "HfTiRh", "space_group": "I4mm", "property": "relaxed structure and formation energy", "method": {"name": "r²SCAN", "program": "dft", "known_error": "On alloys and other crystals with few anions or none in our tests, it missed measured formation enthalpies by 0.05 eV per atom and volumes by 1.5% on average. Its competing phases and elements may have used any of our builds. Put on one zero, their energies agreed within 0.13 meV per atom in nine of ten, but about one magnetic run in fifty ended in another state."}, "notes": ["A learned potential took the relaxation's first steps, and DFT finished it. No distortion of lower symmetry was looked for, except any that an order of spins or orbitals brings, so the crystal may be unstable against one.", "The values with spin–orbit coupling rest on a further run, with no atom moved. All the others leave it out.", "The hull is built from a list of measured and predicted phases of these elements, in the same method. Most of those were relaxed by a learned potential and then loosely by DFT, which in a few left the potential's cell as it was.", "In our tests the cohesive energies of 22 transition metals missed by 0.4 eV per atom on average, and a compound carries its elements' errors in proportion.", "The states at the Fermi level are averaged over about 0.1 eV.", "The formation energy is relative to hcp Hf, ω-Ti (lower in r²SCAN than its usual form) and fcc Rh.", "Our list of phases has no other structure of this formula, so none was compared."], "values": {"formation_energy_eV_per_atom": -0.625, "energy_above_hull_meV_per_atom": 28, "cohesive_energy_eV_per_atom": 6.12, "band_gap_eV": 0.0, "states_at_fermi_level_per_eV_per_atom": 0.58, "unenhanced_sommerfeld_coefficient_mJ_per_K2_per_mol_of_atoms": 1.36, "density_g_per_cm3": 10.78, "volume_Å3_per_atom": 16.9, "magnetic_order": "none", "formation_energy_with_spin_orbit_eV_per_atom": -0.63, "band_gap_with_spin_orbit_eV": 0.0, "states_at_fermi_level_with_spin_orbit_per_eV_per_atom": 0.57, "dimensions_of_bonding": 3, "is_polar": true, "nearest_neighbours_Å": {"Ti–Rh": 2.71, "Hf–Rh": 2.8}, "neighbours": {"Hf": "5 Rh (4 at 2.80 and 1 at 3.41 Å), 5 Ti (4 at 2.91 and 1 at 3.24 Å) and 4 Hf at 3.15 Å", "Ti": "4 Rh at 2.71 Å, 5 Hf (4 at 2.91 and 1 at 3.24 Å) and 4 Ti at 3.15 Å", "Rh": "4 Ti at 2.71 Å, 5 Hf (4 at 2.80 and 1 at 3.41 Å) and 4 Rh at 3.15 Å"}, "lowest_mixture_of_other_formulas": [{"formula": "Ti2Rh", "space_group": "I4/mmm", "share_of_atoms": 0.5, "formation_energy_eV_per_atom": -0.667, "structure_is_from": "the Materials Project"}, {"formula": "Hf2Rh", "space_group": "I4/mmm", "share_of_atoms": 0.5, "formation_energy_eV_per_atom": -0.641, "structure_is_by_analogy": true}], "energy_above_that_mixture_meV_per_atom": 28}, "structure": {"cell": {"a": 3.15, "c": 10.22}, "sites": [["Hf", "2a", 0, 0, 0], ["Ti", "2a", 0, 0, 0.3167], ["Rh", "2a", 0, 0, 0.6664]], "relaxed_in": "r²SCAN", "before_relaxation": {"source": "a calculated one from the Open Quantum Materials Database", "space_group": "I4mm", "cell": {"a": 3.167, "c": 10.137}, "sites": [["Hf", "2a", 0, 0, 0], ["Ti", "2a", 0, 0, 0.3179], ["Rh", "2a", 0, 0, 0.6662]]}}, "notes_on_the_results": {"notes": ["No lower state came from starting with parallel or opposed spins."]}, "run_times": {"relaxation_and_ground_state": ["The learned potential PET-MAD, first guess at the structure, which DFT may not use (3 atoms): 15 s on 4 vCPUs (AMD EPYC).", "r²SCAN single point, 9 runs: from 7 s (3 atoms, 800 k-points, light settings) to 66 s (6 atoms, 400 k-points, spin-polarised, light settings) on 4 vCPUs, summing to 3.4 min.", "r²SCAN relaxation (3 atoms, 800 k-points, 6 steps): 10 s on 4 vCPUs (AMD EPYC).", "r²SCAN relaxation (3 atoms, 3,969 k-points, 5 steps): 13 s on 16 vCPUs (AMD EPYC).", "r²SCAN single point with band energies (3 atoms, 972 k-points, bands at 349 k-points): 35 s on 4 vCPUs (Intel Xeon).", "r²SCAN single point with density of states (3 atoms, 3,087 k-points): 17 s on 4 vCPUs (Intel Xeon).", "r²SCAN+SOC single point with density of states (3 atoms, 3,087 k-points): 29 s on 16 vCPUs (Intel Xeon).", "Together these used 30 vCPU-minutes."]}}